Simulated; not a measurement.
{"formula": "Y2ScSb2", "space_group": "P4/mbm", "property": "magnetic ground state among collinear orders", "method": {"name": "r²SCAN+rVV10", "program": "dft", "known_error": "On metals with no moment on V to Ni or in an f shell in our tests, it told rightly whether a magnet has a net moment or is an antiferromagnet in 4 of 7, gave moments to 7 of 18 that have no magnetic order, and made weak magnets' moments several times too large. Its competing phases and elements may have used any of our builds. Put on one zero, their energies agreed within 0.13 meV per atom in nine of ten, but about one magnetic run in fifty ended in another state."}, "notes": ["The moments are spins alone, and a site's is that within a sphere whose radius is about 0.4 of its atom's shortest bond.", "The values with spin–orbit coupling rest on a further run, with no atom moved and the spins started along c. All the others leave it out.", "The polarisation is averaged over about 0.1 eV."], "caution": "Some of these results are doubtful; see the notes after them.", "values": {"magnetic_order": "ferromagnetic", "kind_of_order_is_decided_in_this_method": true, "net_moment_μB_per_formula_unit": 0.91, "magnetisation_T": 0.08, "site_moments_μB": {"Y": 0.13, "Sc": 0.23, "Sb": -0.03}, "spin_polarisation_at_fermi_level_percent": 67, "with_spin_orbit": {"sizes_of_spin_moments_μB": {"Sc": 0.24}, "net_spin_moment_μB_per_formula_unit": 0.88}, "without_it_on_the_same_k_points": {"sizes_of_spin_moments_μB": {"Sc": 0.24}, "net_spin_moment_μB_per_formula_unit": 0.88}, "list_of_orders": [{"order": "parallel spins", "energy_meV_per_magnetic_atom": 0}, {"order": "no moments", "energy_meV_per_magnetic_atom": 10.8}]}, "structure": {"cell": {"a": 7.928, "c": 4.212}, "sites": [["Y", "4g", 0.1547, 0.6547, 0], ["Sc", "2b", 0, 0, 0.5], ["Sb", "4h", 0.3487, 0.8487, 0.5]], "relaxed_in": "r²SCAN+rVV10", "starting_structure": "a calculated one from the Alexandria database"}, "ground_state": {"method": "r²SCAN+rVV10", "program": "dft", "energy_above_hull_meV_per_atom": 80}, "notes_on_the_results": {"notes": ["By their coarse meshes of k-points, the list's energies can be several meV off.", "DFT often gives a metal weak moments that the real one lacks, so this one's may not be real.", "This is the lowest state found from eight collinear starts. The list's distances and energies, per Y or Sc atom, are from rougher runs with fewer k-points, on the structure relaxed from parallel spins. With the two compared states relaxed and with the full k-points, the best other state lies 10.2 meV per Y or Sc atom higher."]}}